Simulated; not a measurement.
{"formula": "Y4CuGe8", "space_group": "Pmm2", "property": "plasma frequency and Fermi velocity", "method": {"name": "r²SCAN", "program": "The DFT code and BoltzTraP2 26.3.1", "known_error": "In our tests on 28 metals, its plasma frequencies missed the measured ones by 13% in the median and were mostly too high, most of all in the magnets Fe and FeSn, at 1.7 and 2.6 times the measured."}, "notes": ["BoltzTraP2 interpolated the bands from 975 irreducible k-points. The sums over the Fermi surface are at 300 K, without spin–orbit coupling. The plasma frequency is Drude's, unscreened. All electrons are taken to have one mean free path λ, which isn't calculated. Correlations that make electrons heavier are left out."], "values": {"plasma_frequency_eV": 4.3, "rms_fermi_velocity_1e5_m_per_s": 6.84, "resistivity_times_mean_free_path_1e-16_ohm_m2": 20.2, "lowest_plasma_frequency_eV": 1.53, "highest_plasma_frequency_eV": 5.39, "resistivity_times_mean_free_path_along_best_axis_1e-16_ohm_m2": 13.0, "resistivity_times_mean_free_path_along_worst_axis_1e-16_ohm_m2": 106}, "structure": {"cell": {"a": 3.926, "b": 4.036, "c": 16.796}, "sites": [["Y", "1a", 0, 0, 0], ["Y", "1b", 0, 0.5, 0.4909], ["Y", "1c", 0.5, 0, 0.2108], ["Y", "1d", 0.5, 0.5, 0.7036], ["Cu", "1a", 0, 0, 0.7775], ["Ge", "1a", 0, 0, 0.3549], ["Ge", "1a", 0, 0, 0.6378], ["Ge", "1b", 0, 0.5, 0.1545], ["Ge", "1b", 0, 0.5, 0.8618], ["Ge", "1c", 0.5, 0, 0.5465], ["Ge", "1c", 0.5, 0, 0.8613], ["Ge", "1d", 0.5, 0.5, 0.0605], ["Ge", "1d", 0.5, 0.5, 0.3473]], "relaxed_in": "r²SCAN", "starting_structure": "a calculated one from the Alexandria database"}, "ground_state": {"method": "r²SCAN", "program": "dft", "energy_above_hull_meV_per_atom": 26, "magnetic_order": "none"}, "notes_on_the_results": {"notes": ["The plasma frequency is 5.39 eV along a, 4.90 along b and 1.53 along c, with a root mean square of 4.30. On their own k-mesh, these sums have 0.31 states per eV and atom at the Fermi level.", "The resistivity times λ is 13.0 × 10⁻¹⁶ Ω m² along a, 16.1 along b and 106 along c, with a harmonic mean of 20.2."]}, "run_times": {"this_property": ["r²SCAN single point with band energies, 7 runs (13 atoms, 180 k-points): from 19 s (bands at 66 k-points) to 81 s (bands at 975 k-points) on 16 vCPUs (AMD EPYC), summing to 4.8 min.", "BoltzTraP2, band interpolation and Boltzmann transport, 4 runs (13 atoms, 7 bands): from 5 s (154 irreducible k-points) to 7 s (975 irreducible k-points) on 4 vCPUs (Intel Xeon), summing to 23 s.", "Together these used 78 vCPU-minutes."]}}